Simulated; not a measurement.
{"formula": "AgP3Se6", "space_group": "C2", "property": "Pockels effect", "method": {"name": "r²SCAN perturbation theory for χ⁽²⁾, the Raman tensors and the Born charges, and r²SCAN+rVV10 finite displacements for the vibrations at Γ, in a clamped cell at 0 K and at low optical frequency", "program": "The DFT code, with our own scripts for combining those by Veithen, Gonze and Ghosez's formula", "known_error": "In our tests on three crystals whose gaps in r²SCAN are under 1.5 eV, CdSe's r was 0.9 times the measured one, GaAs's 1.4 times, and CuCl's had the wrong sign."}, "notes": ["r is in Voigt's notation, with x along a, y along b and z normal to both. Symmetry gives the entries that aren't listed, and all change sign in the inverted crystal.", "Each largest value is over all polarisations of the light and directions of the field. The field's sense, which isn't given, is the one that makes r positive, and its parts' signs follow that.", "A field E changes the refractive index n by −n³rE/2.", "A direction in square brackets is a lattice vector's.", "The electrons' and the ions' parts are given for the six largest entries only.", "The remaining notes are on the crystal's structure and ground state.", "r²SCAN+rVV10 puts Cu's and Ag's filled d levels too high, so such a compound's gap is typically 0.6 to 1.1 eV too narrow, and can close."], "caution": "The crystal's structure or ground state is in some doubt; see the notes after the results.", "structure": {"cell": {"a": 6.254, "b": 11.385, "c": 6.98, "beta": 105.9}, "sites": [["Ag", "2a", 0, 0, 0], ["P", "2a", 0, 0.3367, 0], ["P", "4c", 0.0501, 0.6828, 0.1655], ["Se", "4c", 0.2197, 0.5225, 0.2793], ["Se", "4c", 0.2402, 0.341, 0.747], ["Se", "4c", 0.224, 0.1976, 0.2397]], "relaxed_in": "r²SCAN+rVV10", "starting_structure": "a calculated one, made by putting other elements into a structure from the Materials Project or the Crystallography Open Database and relaxing it with the learned potential PET-OMat"}, "values": {"largest_r_pm_per_V": 25.2, "largest_n3r_pm_per_V": 865, "largest_n3r_over_the_permittivity_along_the_field_pm_per_V": 31.9, "of_the_largest_r": {"light_polarised": "along [111]", "field": "at θ = 87° from z and φ = −144° from x", "electrons_part_pm_per_V": 2.48, "ions_part_pm_per_V": 22.7, "clamped_permittivity_along_the_field": 65.7, "vibrations_that_give_most": [{"frequency_cm-1": 19, "part_pm_per_V": 9.87, "kinetic_energy": "77% on Ag and 20% on Se"}, {"frequency_cm-1": 57, "part_pm_per_V": 3.55, "kinetic_energy": "77% on Se and 22% on Ag"}]}, "of_the_largest_n3r": {"light_polarised": "at θ = 78° from z and φ = 72° from x", "field": "at θ = 89° from z and φ = −126° from x", "refractive_index": 3.347, "r_pm_per_V": 23.1, "electrons_part_pm_per_V": 3.07, "ions_part_pm_per_V": 20.0, "vibrations_that_give_most": [{"frequency_cm-1": 57, "part_pm_per_V": 6.95, "kinetic_energy": "77% on Se and 22% on Ag"}, {"frequency_cm-1": 19, "part_pm_per_V": 5.42, "kinetic_energy": "77% on Ag and 20% on Se"}]}, "of_the_largest_n3r_over_the_permittivity": {"light_polarised": "at θ = 87° from z and φ = 82° from x", "field": "at θ = 35° from z and φ = 77° from x", "refractive_index": 3.401, "r_pm_per_V": 12.3, "electrons_part_pm_per_V": 1.97, "ions_part_pm_per_V": 10.3, "clamped_permittivity_along_the_field": 15.1, "vibrations_that_give_most": [{"frequency_cm-1": 57, "part_pm_per_V": 5.42, "kinetic_energy": "77% on Se and 22% on Ag"}, {"frequency_cm-1": 223, "part_pm_per_V": 1.81, "kinetic_energy": "63% on P and 37% on Se"}]}, "r_pm_per_V": {"r22": -21.4, "r41": -18.8, "r61": -10.5, "r52": -2.43, "r43": 1.59, "r32": 1.03, "r12": -0.62, "r63": -0.15}, "electrons_parts_pm_per_V": {"r22": -3.36, "r41": -1.02, "r61": -1.05, "r52": -0.95, "r43": 0.7, "r32": 1.25}, "ions_parts_pm_per_V": {"r22": -18.1, "r41": -17.8, "r61": -9.49, "r52": -1.48, "r43": 0.89, "r32": -0.22}, "refractive_indices_for_light_polarised": {"at θ = 1° from z and φ = 0° from x": 2.526, "along b": 3.403, "at θ = 89° from z and φ = 180° from x": 3.504}}, "ground_state": {"method": "r²SCAN+rVV10", "program": "dft", "energy_above_hull_meV_per_atom": 13, "magnetic_order": "none"}, "notes_on_the_results": {"notes": ["The electrons' response keeps r²SCAN's own gap, which is about 1.2 eV on its k-mesh, though a mesh can miss the band edges. The cell is clamped, as above its acoustic resonances, so the part that a piezoelectric strain adds is left out.", "An assumed error of 0.06 eV/Å² in the force constants could change the largest r by about 5.71 pm/V.", "An assumed error of 0.06 eV/Å² in the force constants could change the r in the largest n³r by about 3.39 pm/V.", "The remaining notes are on the crystal's structure and ground state.", "The crystal's relaxation moved far from the starting structure."]}, "run_times": {"this_property": ["r²SCAN DFPT Raman tensors and χ⁽²⁾ with their ground state (10 atoms, 4×4×4 k-mesh, 6×6×6 k-mesh for the density and further k-points of its own for the field's response): 11 min on 16 vCPUs (Intel Xeon).", "r²SCAN+rVV10 finite-difference Γ-point phonons with their ground state, 2 runs (10 atoms): 3.0 min (100 k-points) and 8.5 min (448 k-points) on 16 vCPUs (AMD EPYC).", "r²SCAN DFPT permittivity and Born charges with their ground state (10 atoms, 100 k-points, further k-points of its own for the field's response): 56 s on 16 vCPUs (Intel Xeon).", "Together these used 6.3 vCPU-hours."]}}